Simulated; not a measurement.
{"formula": "Mn7SiO12", "space_group": "I4_1/acd", "property": "relaxed structure and ground state", "method": {"name": "SCAN", "program": "VASP 6.6.1", "in_general": "The crystal is relaxed with density functional theory in VASP, a plane-wave PAW code, using SCAN, a meta-GGA functional, with spin. DFT starts from a learned potential's guess (PET-MAD or PET-OMat) where that lies near the starting structure, and from the starting structure too where the guess goes far. A few collinear magnetic orders are tried wherever a moment survives, and the relaxation keeps the starting symmetry unless such an order lowers it. All this is at 0 K, for perfectly ordered crystals, without zero-point energy, spin–orbit coupling, a Hubbard U or long-range dispersion forces. VASP gives the energies, forces and stresses, and our own optimiser moves the atoms and the cell, with the stress corrected for the finite cutoff."}, "values": {"volume_Å3_per_atom": 10.36, "density_g_per_cm3": 4.85, "formation_energy_eV_per_atom": -2.235, "band_gap_eV": 0.54, "least_direct_gap_eV": 0.54, "magnetic_order": "ferromagnetic", "net_spin_moment_μB_per_formula_unit": 29.0, "largest_atomic_spin_moment_μB": 4.14}, "structure": {"origin_choice": 2, "cell": {"a": 9.424, "c": 18.658}, "sites": [["Mn", "8b", 0, 0.25, 0.125], ["Mn", "16c", 0, 0, 0], ["Mn", "16e", 0.0354, 0, 0.25], ["Mn", "16f", 0.2318, 0.4818, 0.125], ["Si", "8a", 0, 0.25, 0.375], ["O", "32g", 0.078, 0.1339, 0.9252], ["O", "32g", 0.1033, 0.1018, 0.695], ["O", "32g", 0.1451, 0.0721, 0.0567]], "relaxed_in": "SCAN", "starting_structure": "a measured one from the Crystallography Open Database", "before_relaxation": {"space_group": "I4_1/acd", "origin_choice": 2, "cell": {"a": 9.427, "c": 18.695}, "sites": [["Mn", "8b", 0, 0.25, 0.125], ["Mn", "16c", 0, 0, 0], ["Mn", "16e", 0.0337, 0, 0.25], ["Mn", "16f", 0.2326, 0.4826, 0.125], ["Si", "8a", 0, 0.25, 0.375], ["O", "32g", 0.078, 0.134, 0.9254], ["O", "32g", 0.105, 0.1003, 0.6961], ["O", "32g", 0.1452, 0.0734, 0.0568]]}}, "measured": ["Measured at an unlisted temperature: a = 9.427 Å and c = 18.695 Å (Miletich et al., Physics and Chemistry of Minerals, 1998; COD 9006542). The relaxed volume is 0.3% smaller. In the measured cell, the relaxed fractional coordinates put every atom within 0.03 Å of its measured place."], "notes_on_the_results": {"notes": ["Relaxed Mn₇SiO₁₂: space group I4_1/acd, 80 atoms in the primitive cell, 10.36 Å³ per atom, 4.85 g/cm³", "Neighbours: Mn1 has 8 O (4 at 2.15 and 4 at 2.51 Å). Mn2 has 6 O (2 at 1.86, 2 at 2.02 and 2 at 2.22 Å) [MnO₆ octahedron, uneven bonds, angles 81 to 99°]. Mn3 and Mn4 have 6 O (4 at 1.92 to 1.98 and 2 at 2.24 to 2.27 Å). Si has 4 O at 1.62 Å [SiO₄ tetrahedron]. O1 has 1 Si at 1.62 Å and 3 Mn (1 at 2.02, 1 at 2.24 and 1 at 2.27 Å). O2 has 4 Mn at 1.92 to 2.22 Å. O3 has 4 Mn (3 at 1.86 to 1.98 and 1 at 2.51 Å). The shortest Mn–Mn distance is 3.09 Å and Mn–Si 3.32 Å.", "Formation energy: −2.235 eV per atom, from antiferromagnetic δ-Mn (space group Im-3m, not its usual form), Si (space group Fd-3m) and O₂ molecules.", "Magnetism: undecided, since a doubled cell would be over our limit of 80 atoms, and so no order that alternates from cell to cell was tried. The results here are for the lowest order that was found without doubling the cell, which is ferromagnetic, with a net moment of 29.00 μB per formula unit (μ₀M = 1.632 T). The moments within atomic spheres, whose radii are about 0.4 of each atom's shortest bond and so grow with it, are Mn1 4.14, Mn2 3.24, Mn3 3.36, Mn4 3.34, O1 0.11, O2 0.07, O3 0.03 μB.", "This is the lowest state found from ten collinear starts. On the structure relaxed from parallel spins, rougher runs with fewer k-points give the states these energies in meV per Mn, by the share of pairs that are opposed: parallel, 0; all of Mn1–Mn4 at 3.09 Å, none of Mn2–Mn3 at 3.11 Å and none of Mn2–Mn4 at 3.44 Å, +5.7; all of Mn1–Mn4 at 3.09 Å, half of Mn2–Mn3 at 3.11 Å and half of Mn2–Mn4 at 3.44 Å, +6.6. With each relaxed and with the full k-points, the best other state (none of Mn1–Mn4 at 3.09 Å, all of Mn2–Mn3 at 3.11 Å and all of Mn2–Mn4 at 3.44 Å) lies 1.3 meV per Mn higher. The list leaves out further states, from +6.6 up.", "Band gap (SCAN): 0.54 eV, direct, at a point near k = (0.45, 0.45, 0). Both edges belong to the majority spin. Here k is in the reciprocal axes of the conventional cell."]}, "run_times": {"this_calculation": ["The learned potential PET-OMat, first guess at the structure, which DFT may not use (80 atoms): 14 s on 4 vCPUs (AMD EPYC).", "VASP, SCAN single point, 13 runs (80 atoms, spin-polarised): from 40 min (16 k-points, light settings) to 2.3 h (32 k-points) on 16 vCPUs (AMD EPYC), summing to 15 h.", "VASP, SCAN single point (80 atoms, 4×4×4 k-mesh, spin-polarised): 2.0 h on 32 vCPUs (Intel Xeon).", "The learned potential PET-OMat, finite-difference Hessian to precondition DFT's relaxation, 3 runs (80 atoms): 14 to 20 s each on 4 vCPUs, summing to 48 s.", "VASP, SCAN relaxation, 3 runs (80 atoms, 16 k-points, spin-polarised): from 2.2 h (4 steps) to 2.6 h (5 steps) on 32 vCPUs (AMD EPYC), summing to 7.1 h.", "VASP, SCAN single point with band energies (80 atoms, 32 k-points, bands at 72 k-points, spin-polarised): 9.5 h on 32 vCPUs (AMD EPYC).", "Together these used 836 vCPU-hours."]}}